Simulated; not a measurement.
{"formula": "Ta3N5", "space_group": "Cmcm", "property": "a calculation that gave no result", "of": "the paramagnet's gap, local moments and mass enhancement, from its d electrons' repulsion", "method": {"name": "DFT+DMFT, starting from the crystal as relaxed in r²SCAN", "program": "Quantum ESPRESSO 7.5", "settings": {"double_counting": "following", "bands": "pbesol", "kelvin": 600, "anion_u": true}, "in_general": "Dynamical mean-field theory solves open d shells' density–density repulsion by quantum Monte Carlo, without magnetic order, spin–orbit coupling or correlations between atoms. It starts from DFT, with a fixed U lowering anions' p levels. U is from linear response (±0.5 eV), and J 70% of the atom's. Gaps are mostly within 1 eV of measurement (Fe₂O₃'s is nearly doubled), γ within about threefold. Some Mott insulators stay metallic. This calculation starts from PBEsol's bands. In our tests its gaps on r²SCAN's and PBEsol's bands differed by up to about 0.8 eV, either way. On r²SCAN's its γ was lower in 9 of 10 metals, typically by 15%, and so further below measurement in 8. On r²SCAN's bands over a third of the high-spin oxides of Mn, Fe and Co didn't settle, and so got no values. On PBEsol's, the fluoride MnF₂'s gap is 2 to 4 eV too narrow. Quantum ESPRESSO gives the bands and U. TRIQS gives the orbitals and lattice sums, and w2dynamics the Monte Carlo, which TRIQS repeats. Our own scripts run the loop, fit the self-energy, and derive gaps, masses and γ."}, "notes": ["Its times may leave out other runs that it had begun."], "structure": {"cell": {"a": 3.873, "b": 10.261, "c": 10.296}, "sites": [["Ta", "4c", 0, 0.1968, 0.25], ["Ta", "8f", 0, 0.1333, 0.56], ["N", "4c", 0, 0.763, 0.25], ["N", "8f", 0, 0.047, 0.1188], ["N", "8f", 0, 0.3079, 0.0741]], "relaxed_in": "r²SCAN", "starting_structure": "a measured one from the Crystallography Open Database"}, "notes_on_the_results": {"notes": ["In PBEsol without spin, the d shells of Ta1 and Ta2 have under 0.25 states in the nearest 1.5 eV of the filled bands or of the empty ones. That is this method's cut-off, so it finds no open shell to correlate."]}, "run_times": {"this_calculation": ["Quantum ESPRESSO, PBEsol ground state with its orbital projections (16 atoms): 32 s on 16 vCPUs (AMD EPYC)."]}}